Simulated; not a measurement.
{"formula": "MgV3O9", "space_group": "C2/c", "property": "a calculation that gave no result", "of": {"calculation": "a fit to the energies of spin orders", "settings": {"transition": "Curie"}}, "method": {"name": "a fit to the energies of spin orders, for the crystal as relaxed in r²SCAN", "program": "The DFT code for the ground state"}, "notes": ["Those differ slightly, which adds to the error of any difference between the runs, and can by itself fail a check.", "The remaining notes are on the crystal's structure and ground state.", "Where the moments lie on non-metals, the gap in r²SCAN can be far narrower than a hybrid functional's.", "r²SCAN can choose the wrong magnetic order, or give one to a crystal that really has none."], "caution": "The crystal's structure or ground state is in some doubt; see the notes after the results.", "structure": {"cell": {"a": 14.189, "b": 7.21, "c": 10.144, "beta": 127.15}, "sites": [["Mg", "4c", 0.25, 0.25, 0], ["V", "4e", 0, 0.4643, 0.25], ["V", "8f", 0.1231, 0.1031, 0.1823], ["O", "4a", 0, 0, 0], ["O", "8f", 0.0748, 0.3264, 0.2007], ["O", "8f", 0.0932, 0.3878, 0.9023], ["O", "8f", 0.1688, 0.0266, 0.8451], ["O", "8f", 0.2313, 0.131, 0.1689]], "relaxed_in": "r²SCAN", "starting_structure": "a calculated one from the Alexandria database"}, "ground_state": {"method": "r²SCAN", "program": "dft", "energy_above_hull_meV_per_atom": 130, "magnetic_order": "ferromagnetic", "kind_of_order_is_decided_in_this_method": false}, "notes_on_the_results": {"notes": ["The calculation in r²SCAN gave no ordering temperature. The couplings were to be fitted to the energies of collinear orders. 13 runs were made, in cells of up to 52 atoms, of which 6 are left out, for moments that changed their sizes or directions. The k-meshes have 54 to 100 points. That leaves too few to fix the couplings, so there are no values. Spins that turn over or change size with their order don't follow a Heisenberg model.", "The remaining notes are on the crystal's structure and ground state.", "The magnetic order is undecided, since the lowest states are too close to rank with confidence."]}, "run_times": {"this_calculation": ["r²SCAN single point, 7 runs (spin-polarised): from 18 s (26 atoms, 100 k-points) to 78 s (52 atoms, 60 k-points) on 16 vCPUs (AMD EPYC), summing to 6.3 min.", "r²SCAN single point, 11 runs (spin-polarised): from 75 s (26 atoms, 100 k-points) to 3.5 min (52 atoms, 60 k-points) on 16 vCPUs (AMD EPYC), summing to 26 min.", "Together these used 8.5 vCPU-hours."]}}